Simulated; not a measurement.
{"formula": "MoNi9In2", "space_group": "P4/mmm", "property": "orbital make-up of the electronic states", "method": {"name": "r²SCAN, with Löwdin's projections of the states", "program": "our DFT code", "known_error": "In our tests on 61 crystals, our DFT code and VASP agreed within 0.05 eV on a centre and 1 point on a share nine times in ten, but another choice of orbitals often changes a share by 10 to 60% of itself, and typically moves a centre by 0.1 eV, or by 0.3 for an early metal's d and 0.7 for a metal's p."}, "notes": ["Our DFT code projects the states on free atoms' orbitals, made orthogonal by Löwdin's method, and our own script averages over energy, so counts and shares are approximate.", "A shell's centre is the mean energy of the middle 80% of its filled states, over all its element's atoms, and its marks are the means around their 10% and 90% points. Its count includes its share of the bonds, so a formally empty shell has one too.", "Energies are from the Fermi level, and states are counted down to −12 eV, or −17 for Mo 4d, In 5s and In 5p. A shell may have gaps between its marks, so its centre is a mean and needn't be a level. Weight in a distant band can pull a mark far out, and the centre too.", "Densities of states are of both spins, and are converged to about 5%, except beside narrow peaks and in dips. Those at the Fermi level are averaged over about 0.1 eV, so beside a steep edge they take in its tail.", "The rest of the states lies in shells that aren't named, such as most elements' outer s, or in no orbital, as between the atoms. Most metals' empty p shells aren't projected on, so their neighbours' counts and shares take in part of that weight.", "These states are calculated without spin–orbit coupling, which would split In 5p."], "values": {"filled_shells": {"Mo 4d": {"electrons_per_atom": 5.3, "centre_eV": -3.86, "lower_mark_eV": -5.5, "upper_mark_eV": -1.4}, "Ni 3d": {"electrons_per_atom": 8.9, "centre_eV": -1.99, "lower_mark_eV": -3.8, "upper_mark_eV": -0.7}, "In 5s": {"electrons_per_atom": 1.3, "centre_eV": -6.84, "lower_mark_eV": -9.3, "upper_mark_eV": -2.6}, "In 5p": {"electrons_per_atom": 2.5, "centre_eV": -4.13, "lower_mark_eV": -7.3, "upper_mark_eV": -1.7}}, "states_at_the_fermi_level_per_eV_per_atom": 0.34, "mean_states_per_eV_per_atom_in_ranges_from_the_fermi_level": {"−1.5 to 0 eV": 1.73, "−0.3 to 0 eV": 0.51, "0 to 0.3 eV": 0.59, "0 to 1.5 eV": 0.66}, "shares_at_the_fermi_level_percent": {"Ni 3d": 67, "Mo 4d": 18, "In 5p": 8, "In 5s": 1, "the rest": 6}, "states_at_the_fermi_level_per_eV_per_atom_of_its_element": {"Mo 4d": 0.75, "Ni 3d": 0.3, "In 5s": 0.026, "In 5p": 0.15}}, "structure": {"cell": {"a": 3.658, "c": 10.965}, "sites": [["Mo", "1a", 0, 0, 0], ["Ni", "1c", 0.5, 0.5, 0], ["Ni", "2e", 0, 0.5, 0.5], ["Ni", "2h", 0.5, 0.5, 0.3285], ["Ni", "4i", 0, 0.5, 0.1549], ["In", "2g", 0, 0, 0.3318]], "relaxed_in": "r²SCAN", "starting_structure": "a calculated one, made by putting other elements into a structure from the Materials Project or the Crystallography Open Database and relaxing it with the learned potential PET-OMat"}, "ground_state": {"method": "r²SCAN", "program": "our DFT code", "energy_above_hull_meV_per_atom": 33, "magnetic_order": "none"}, "notes_on_the_results": {"notes": ["Within 1.5 eV of the Fermi level the density of states, per eV and atom and averaged over about 0.1 eV, is highest (2.50) at −1.05 eV. Within 1.5 eV of the Fermi level it is lowest (0.32) at −0.05 eV."]}, "run_times": {"this_property": ["Our DFT code, r²SCAN single point with density of states (12 atoms, 400 k-points, 1,944-point k-mesh for the density of states): 31 s on 16 vCPUs (AMD EPYC)."]}}